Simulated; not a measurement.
{"formula": "Li8USe6", "space_group": "R-3", "property": "relaxed structure and formation energy", "method": {"name": "r²SCAN", "program": "dft", "known_error": "On compounds of Pa to Cm in our tests, with or without rVV10, it missed over 50 measured formation enthalpies by 0.07 to 0.08 eV per atom and 147 volumes by 2.2% on average. Its competing phases and elements may have used any of our builds. Put on one zero, their energies agreed within 0.13 meV per atom in nine of ten, but about one magnetic run in fifty ended in another state."}, "notes": ["A learned potential took the relaxation's first steps, and DFT finished it. No distortion of lower symmetry was looked for, except any that an order of spins or orbitals brings, so the crystal may be unstable against one.", "The values with spin–orbit coupling rest on a further run, with no atom moved and the spins started along c. All the others leave it out. With Pa to Cm we haven't tested the coupling's effect on the formation energy against measurement, and it can differ much between functionals and between programs.", "The hull is built from a list of measured and predicted phases of these elements, in the same method. Most of those were relaxed by a learned potential and then loosely by DFT, which in a few left the potential's cell as it was.", "In our tests the cohesive energies of Th to Cm missed by up to 1 eV per atom.", "A label such as Li1 counts that element's sites, in the structure's order.", "The formation energy is relative to bcc Li, α-U and trigonal Se.", "Our list of phases has no other structure of this formula, so none was compared.", "A partly filled 5f shell has several states in r²SCAN, and a calculation can end in one that is up to 0.1 eV per atom above the lowest, with another gap and another ranking of the magnetic orders.", "The moments on uranium are the spins alone, without the orbital moment, which opposes the spin and is usually as large or larger. The real moments on uranium, and their order, may be quite different, or they may vanish.", "Uranium has no stable isotope, so this crystal is radioactive.", "Its gap is called direct or indirect in the zone of the magnetic cell, which is twice as large as the crystal's primitive cell and folds its bands. r²SCAN puts the filled 5f levels of uranium too high and the empty ones too low, so the real gap may be much wider than r²SCAN's.", "With spin–orbit coupling a gap in r²SCAN is usually too narrow, so it needn't be nearer the real one than the gap without.", "r²SCAN can choose the wrong magnetic order, or give one to a crystal that really has none."], "caution": "Some of these results are doubtful; see the notes after them.", "values": {"formation_energy_eV_per_atom": -1.461, "energy_above_hull_meV_per_atom": 9, "cohesive_energy_eV_per_atom": 3.68, "band_gap_eV": 0.99, "gap_is_direct": true, "least_direct_gap_eV": 0.99, "density_g_per_cm3": 4.24, "volume_Å3_per_atom": 20.05, "magnetic_order": "antiferromagnetic", "kind_of_order_is_decided_in_this_method": false, "net_moment_μB_per_formula_unit": 0.0, "formation_energy_with_spin_orbit_eV_per_atom": -1.46, "band_gap_with_spin_orbit_eV": 0.88, "dimensions_of_bonding": 3, "is_polar": false, "nearest_neighbours_Å": {"Li–Se": 2.52, "U–Se": 2.85}, "neighbours": {"Li1": "6 Se (3 at 2.87 and 3 at 2.98 Å) [LiSe₆ octahedron, angles 87 to 93°]", "Li2": "4 Se at 2.52 to 2.61 Å [LiSe₄ tetrahedron, angles 104 to 114°]", "U": "6 Se at 2.85 Å [USe₆ octahedron]", "Se": "6 Li at 2.52 to 2.98 Å and 1 U at 2.85 Å"}, "shortest_distances_of_other_pairs_Å": {"Li–Li": 2.97, "Li–U": 3.51}, "lowest_mixture_of_other_formulas": [{"formula": "Li2Se", "space_group": "Fm-3m", "share_of_atoms": 0.6, "formation_energy_eV_per_atom": -1.429, "structure_is_from": "the Materials Project"}, {"formula": "Li2USe3", "space_group": "C2/m", "share_of_atoms": 0.4, "formation_energy_eV_per_atom": -1.53, "structure_is_by_analogy": true}], "energy_above_that_mixture_meV_per_atom": 9}, "structure": {"cell": {"a": 7.186, "c": 20.177}, "sites": [["Li", "6c", 0, 0, 0.3364], ["Li", "18f", 0.0071, 0.3486, 0.8769], ["U", "3a", 0, 0, 0], ["Se", "18f", 0.0047, 0.3271, 0.0809]], "relaxed_in": "r²SCAN", "before_relaxation": {"source": "a calculated one from the Alexandria database", "space_group": "R-3", "cell": {"a": 7.208, "c": 20.215}, "sites": [["Li", "6c", 0, 0, 0.3364], ["Li", "18f", 0.0069, 0.3481, 0.8771], ["U", "3a", 0, 0, 0], ["Se", "18f", 0.0049, 0.327, 0.0804]]}}, "notes_on_the_results": {"notes": ["Through its 6 Se, Li1 shares edges with 9 Li and 3 U, and corners with 12 Li (Li–Se–Li 123 to 166°). Through its 4 Se, Li2 shares edges with 5 Li and 1 U, and corners with 10 Li (Li–Se–Li 105 to 166°) and 2 U. Through its 6 Se, U shares edges with 12 Li, and corners with 12 Li.", "The magnetic order is undecided, since the states that were compared may fill their orbitals differently.", "In its magnetic order, a distortion strains the crystal by up to 0.2%, which is averaged out in the structure that is given.", "Its band edges weren't searched for again with spin–orbit coupling, so its gap with that may be too wide."]}, "run_times": {"relaxation_and_ground_state": ["The learned potential PET-OMat, first guess at the structure, which DFT may not use (15 atoms): 9 s on 4 vCPUs (Intel Xeon).", "r²SCAN single point (15 atoms, 50 k-points, spin-polarised): 81 s on 4 vCPUs (Intel Xeon).", "r²SCAN single point (30 atoms, 98 k-points, spin-polarised, light settings): 4.3 min on 16 vCPUs (Intel Xeon).", "r²SCAN relaxation, 5 runs (spin-polarised): from 2.3 min (15 atoms, 162 k-points, 5 steps) to 12 min (30 atoms, 200 k-points, 2 steps) on 16 vCPUs, summing to 26 min.", "r²SCAN single point, 11 runs: from 10 s (15 atoms, 196 k-points, light settings) to 1.8 min (30 atoms, 200 k-points, spin-polarised) on 16 vCPUs, summing to 6.7 min.", "r²SCAN single point (15 atoms, 4×4×4 k-mesh, spin-polarised, light settings): 28 s on 4 vCPUs (Intel Xeon).", "r²SCAN single point with band energies, 3 runs (30 atoms, spin-polarised): from 30 s (24 k-points, bands at 11 k-points) to 3.9 min (200 k-points, bands at 101 k-points) on 16 vCPUs (Intel Xeon), summing to 6.8 min.", "r²SCAN+SOC single point with band energies (30 atoms, 24 k-points, bands at 11 k-points): 2.2 min on 16 vCPUs (Intel Xeon).", "Together these used 12 vCPU-hours."]}}